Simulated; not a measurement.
{"formula": "Cu6NbVTe8", "space_group": "P-42m", "property": "point defect", "of": {"defect": "N on Te's site", "site": ["Te", "4n", 0.252, 0.252, 0.3745]}, "method": {"name": "HSE06 supercell at one k-point, with the atoms held where r²SCAN+rVV10 left them after a search in PBEsol, and corrected for its size", "program": "VASP 6.6.1, with our DFT code for the band gap and the permittivities, and pydefect 0.10.1 for the correction"}, "notes": ["Charges from +3 to −1 were calculated, in a supercell of 64 atoms whose images lie 11.8 Å apart. There, at one mean-value k-point, away from Γ, VASP relaxed 15 defect structures with PBEsol, and then, with r²SCAN+rVV10, the best at each charge that the defect held. A relaxation stops, often at its first step in the second functional, once it is predicted to gain under 4 meV more in the first or 8 meV in the second, and that gain is counted. One that runs out of steps may have up to 50 meV left. The size correction (after Kumagai and Oba) uses a static permittivity of 10.5 to 10.6 by axis. Of two sites it is on the one that is lowest at a charge of −1, by 0.36 eV in PBEsol. Its other charges were started only there, and on another site its levels may differ.", "Only the nearest neighbours are listed, so longer bonds may be left out.", "The remaining notes are on the crystal's structure and ground state.", "r²SCAN+rVV10 puts Cu's and Ag's filled d levels too high, so such a compound's gap is typically 0.6 to 1.1 eV too narrow, and can close."], "caution": "Some of these results are doubtful; see the notes after them.", "structure": {"cell": {"a": 5.877, "c": 11.739}, "sites": [["Cu", "2e", 0.5, 0, 0], ["Cu", "2f", 0.5, 0, 0.5], ["Cu", "2g", 0, 0, 0.2506], ["Nb", "1a", 0, 0, 0], ["V", "1c", 0, 0, 0.5], ["Te", "4n", 0.252, 0.252, 0.3745], ["Te", "4n", 0.2606, 0.2606, 0.8691]], "relaxed_in": "r²SCAN+rVV10", "starting_structure": "a guess, made by putting other elements into another crystal's structure, and relaxing or resizing it with learned potentials"}, "values": {"host_band_gap_eV": 1.35, "stable_charges": [0, -1], "transition_levels": [{"charges": "0/-1", "above_valence_band_eV": null, "below_conduction_band_eV": null}]}, "ground_state": {"method": "r²SCAN+rVV10", "program": "our DFT code", "energy_above_hull_meV_per_atom": 0, "magnetic_order": "none"}, "notes_on_the_results": {"notes": ["VASP then ran HSE06 on three of the defect's structures and on the perfect cell, with the atoms held. Those are the states that were stable in r²SCAN or might become so, and the hybrid hasn't tested any other charge. The valence-band top is the perfect cell's highest level, moved by r²SCAN's step from its k-point to the true top, and the gap of 1.4 eV is HSE06's by our DFT code. These values leave out spin–orbit coupling, which narrows the ground state's gap by 0.08 eV.", "A carrier is widely spread in the hybrid. In so small a cell its exchange with itself and the size correction then make its level too deep, so that isn't settled. In our tests such acceptors came out 0.15 to 0.35 eV deeper than measured.", "As the Fermi level rises through the gap, the defect's charge goes from 0 to −1. (0/−1) isn't settled, and came out 0.23 eV above the valence-band top and 1.12 eV below the conduction-band bottom. No positive state was found to be stable in the gap (though the crossing (+1/0) lies only 0.14 eV inside the valence band).", "Counting from the valence-band top, the study from r²SCAN+rVV10's energies, in the same gap, has (0/−1) at 0.09 eV.", "At a charge of −1, it has 1 V at 1.74 Å and 3 Cu at 2.02 Å, where Te had 3 Cu at 2.55 Å and 1 V at 2.56 Å, and lies 0.8 Å off the site. At a charge of 0, with one unpaired electron and 42% of the atoms' spin on three V, one Te and one Cu, it has 1 V at 1.74 Å and 3 Cu at 2.01 Å, where Te had 3 Cu at 2.55 Å and 1 V at 2.56 Å, and lies 0.8 Å off the site.", "At a charge of −1, HSE06 leaves a force of 1.3 eV/Å, net of any in the perfect cell, on an atom, so that state might gain up to some tenths of an eV by relaxing. At a charge of 0 a carrier has a wide orbital, which in so small a cell gains up to 0.08 eV too much by exchange with itself, so it may be bound that much less."], "on_the_method": {"known_error": "Only two deep acceptors' levels were checked, which were 0.06 and 0.13 eV deeper than measured."}}, "run_times": {"this_property": ["Our DFT code, r²SCAN single point, 2 runs (16 atoms): 22 s (32 k-points) and 39 s (100 k-points) on 4 vCPUs (AMD EPYC).", "Our DFT code, r²SCAN single point with band energies (16 atoms, 64 k-points, bands at 59 k-points): 23 s on 16 vCPUs (AMD EPYC).", "Our DFT code, r²SCAN single point with band energies, 2 runs (16 atoms): 32 s (64 k-points, bands at 13 k-points) and 33 s (75 k-points, bands at 4 k-points) on 4 vCPUs (AMD EPYC).", "Our DFT code, HSE06 single point with band energies (16 atoms, 75 k-points, bands at 5 k-points): 3.9 min on 32 vCPUs (AMD EPYC).", "Our DFT code, r²SCAN DFPT Γ-point phonons, permittivity and Born charges with their ground state (16 atoms, 64 k-points, further k-points of its own for the field's response): 2.1 min on 16 vCPUs (AMD EPYC).", "pydefect, finite-size charge corrections, 18 runs: 2 to 4 s each on 4 vCPUs, summing to 41 s.", "Its runs, timed or not, include those on the perfect crystal, and the semilocal search for the defect's structures."]}}